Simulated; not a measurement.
{"formula": "CuInSeS", "space_group": "R3m", "property": "lattice thermal conductivity", "of": {"temperature_K": 600}, "method": {"name": "the phonons' Boltzmann equation with three-phonon, four-phonon and isotope scattering but none by electrons, and wave-like tunnelling between branches, on forces from r²SCAN", "program": "The DFT code, phono3py 4.13 and FourPhonon 1.3, with our own scripts for the force constants", "known_error": "In our tests near 300 K, some in PBEsol, crystals that were too anharmonic for this method or had imaginary modes came out at 0.3 to 4 times the measured value."}, "notes": ["Se and S are ordered here on sites with like surroundings, over which a real sample may mix them at random. The conductivity is the ordered model's. Scattering by disorder is left out, so the disordered alloy's may be several times lower, above all where it mixes unlike masses.", "In r²SCAN the crystal has no gap, or one of under 0.1 eV. Heat that electrons carry, which is most of a good metal's, is left out, and so is their scattering of phonons. In our test, InAs, InSb and black phosphorus, whose calculated gaps are under 0.1 eV, came within 13% of their measured conductivities. Cu, TiC and θ-TaN came within 15% of the lattice's part in published calculations that have that scattering, but W was 4 times as high. Al was about 2 to 3.5 times as high as published even without it. TiN, HfN, TaC and NbC, which were checked for their high values, were 4 to 9 times as high as published lattice parts.", "The supercells' electrons are smeared by 0.2 eV, which weakens any anomaly that comes from the Fermi surface.", "Wavevectors q are in the reciprocal axes of the conventional cell.", "The remaining notes are on the crystal's structure and ground state.", "r²SCAN puts Cu's and Ag's filled d levels too high, so such a compound's gap is typically 0.6 to 1.1 eV too narrow, and can close."], "caution": "Some of these results are doubtful; see the notes after them.", "structure": {"cell": {"a": 4.036, "c": 19.575}, "sites": [["Cu", "3a", 0, 0, 0], ["In", "3a", 0, 0, 0.4916], ["Se", "3a", 0, 0, 0.3625], ["S", "3a", 0, 0, 0.881]], "relaxed_in": "r²SCAN", "starting_structure": "a calculated one from the Alexandria database"}, "values": {"conductivity_W_per_m_K": null}, "ground_state": {"method": "r²SCAN", "program": "dft", "energy_above_hull_meV_per_atom": 79, "magnetic_order": "none"}, "notes_on_the_results": {"notes": ["The conductivity isn't settled, since in displacements as large as thermal motion's at 600 K the cubic forces are 34.4% of the harmonic ones, and we trust force constants of the lattice at rest only up to 30%. The fitted force constants give no imaginary phonon.", "Its phonons' widths are on average 8.4% of their frequencies, where we trust this perturbation theory only up to 8%. Without four-phonon scattering, whose calculated rates are unsure once they are so high, the mean width would be 5.2%. The solution itself came to 2.54 W/(m K), as a mean over directions. That and the figures below may be far off, and count as no values. In our tests, crystals that were too anharmonic mostly came out at 0.4 to 0.9 times their measured conductivities, but CuI at 4 times. The force constants were fitted to the forces in 150 randomly displaced supercells, without the long-range forces of Born charges, which need a gap.", "By direction, the solution came to 2.79 W/(m K) in the plane of a and b, and 2.04 along c.", "The heat capacity is 1.77 MJ/(m³ K). In displacements as large as classical thermal motion's, the cubic forces are 34% of the harmonic ones. The strongest bonds set that figure, which says little of a loosely held atom. Over all the modes, most of which carry little heat, the phonons' widths are on average 8.4% of their frequencies, and would be 5.2% without four-phonon scattering. Four-phonon collisions make 34% of the scattering of those that carry the heat.", "Half of the heat is carried by phonons below 34 cm⁻¹, and nine tenths below 79, in a spectrum that reaches 285 and whose widest gap runs from 150 to 179. Half is carried by free paths of over 39 nm, in modes that hold 0.81% of the heat capacity. Half is carried by phonons that are faster than 2.2 km/s, and half by those that live longer than 17 ps. These medians follow whichever modes still carry the heat, so more scattering can raise them.", "By frequency, in steps of 10 cm⁻¹ from zero, the shares of the heat are 3, 14, 25, 18, 12, 9, 5, 4, 3 and 2%, with 4% above 100. By branch, counted from the lowest at each wavevector, the first 6 carry 27, 31, 21, 7, 12 and 1%, and the other 6 together 1%.", "These are the 8 modes with the largest shares of the heat on this mesh of 3,249 wavevectors, each with its number of equivalent wavevectors, its frequency, speed and lifetime, and their joint share: branch 3 at q = (1/19, 0, 0), ×6, 22 cm⁻¹, 4.3 km/s, 66 ps, 7.2%; branch 2 at q = (1/19, 0, 0), ×6, 11 cm⁻¹, 2.2 km/s, 130 ps, 3.8%; branch 1 at q = (1/19, 0, 0), ×6, 9 cm⁻¹, 1.9 km/s, 140 ps, 2.9%; branch 2 at q = (1/19, 0, 1/3), ×6, 17 cm⁻¹, 2.5 km/s, 64 ps, 2.4%; branch 2 at q = (0, 1/19, 1/3), ×6, 19 cm⁻¹, 2.5 km/s, 60 ps, 2.0%; branch 3 at q = (0, 0, 1/3), ×2, 26 cm⁻¹, 4.5 km/s, 38 ps, 2.0%; branch 3 at q = (1/19, 1/19, 0), ×6, 37 cm⁻¹, 4.1 km/s, 25 ps, 2.0%; branch 2 at q = (1/19, 1/19, 1/3), ×12, 24 cm⁻¹, 2.3 km/s, 41 ps, 1.9%. The modes nearest Γ also stand for the longer waves that the mesh misses, so their shares, and those of the lowest frequencies, depend on the mesh. The four-phonon rates are sampled at random, so the lifetime and share of a mode that is scattered mostly that way can be far off.", "It would be 55% higher without four-phonon scattering, the same with one isotope of each element, and 1% lower by relaxation times, which treat every collision as resisting the flow. Tunnelling between modes gives 5% of it, or 0.13 W/(m K), which is left out of the shares of the heat above. Our own correction for the longest sound waves, which phono3py's mesh samples poorly, gives 11% of the conductivity. In grains of 100 nm, whose walls scatter every phonon, it is 1.72 W/(m K), or 68% as much. That includes 0.13 W/(m K) of tunnelling, which was calculated again with the walls' scattering added to the modes' widths. Of the heat in those grains, tunnelling aside, half is carried below 43 cm⁻¹ and nine tenths below 89, and the lowest three branches carry 71%. With tunnelling, the conductivity within such a grain is 1.91 W/(m K) along a, 1.91 along b and 1.32 along c. Tunnelling isn't calculated again for the mean values without four-phonon scattering and with one isotope of each element, but is held at 0.13 W/(m K).", "By the fitted force constants, the lowest optical mode at Γ is 41 cm⁻¹, moving the atoms mostly perpendicular to c, with 42% of its kinetic energy on In, 26% on Se and 25% on Cu; and the lowest mode of the waves that double the cell, at q = (0, 0, 3/2), is 29 cm⁻¹, moving the atoms mostly perpendicular to c, with 35% of its kinetic energy on Se, 32% on Cu and 27% on In. Under 40 cm⁻¹ the fit can be off by tens of cm⁻¹, and can hide a weak instability. A mode can be low because its atoms are heavy, so these shares needn't show which atom is held most loosely.", "At 600 K its phonons are strongly damped. Heat then also shifts their frequencies, which is left out, and can change the value by a third or more.", "A separate calculation of its harmonic spectrum, by frozen waves, found no imaginary mode at its own wavevectors.", "The remaining notes are on the crystal's structure and ground state.", "Another structure of this formula, one from the Materials Project in space group I2_12_12_1, lies 74 meV per atom below the crystal."]}, "run_times": {"this_property": ["Drawing of randomly displaced supercells: 1 s on 4 vCPUs (AMD EPYC).", "r²SCAN single point, 138 runs: from 10 s (16 atoms, 54 k-points) to 41 s (32 atoms, 75 k-points) on 16 vCPUs, summing to 42 min.", "r²SCAN single point, 16 runs (16 atoms): from 16 s (3×3×3 k-mesh) to 32 s (48 k-points) on 4 vCPUs (AMD EPYC), summing to 6.2 min.", "phono3py and FourPhonon, phonon Boltzmann transport with three-phonon scattering and randomly sampled four-phonon processes, after a fit of force constants to given forces (4 atoms, 3,249 three-phonon q-points): 2.2 min on 16 vCPUs (AMD EPYC).", "Together these used 12 vCPU-hours."]}}